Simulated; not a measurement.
{"formula": "Ge", "space_group": "P6_3/mmc", "property": "point defect", "of": {"defect": "interstitial H"}, "method": {"name": "r²SCAN supercell at one k-point, searched from several starting structures in PBEsol, corrected for its size, and set against HSE06's band edges", "program": "VASP 6.6.1, with our DFT code for the band edges and the permittivity, and pydefect 0.10.1 for the correction", "known_error": "Hydrogen's levels were 0.07 eV from measured ones on average in eight semiconductors; formation energies were 0.5 eV off for Schottky and Frenkel pairs, nearly all in halides, and a like calculation of neutral oxygen vacancies was 0.8 eV off."}, "notes": ["Charges from +1 to −1 were calculated, in a supercell of 56 atoms whose images lie 10.6 Å apart. There, at one mean-value k-point, away from Γ, VASP relaxed 13 defect structures with PBEsol, and then, with r²SCAN, the best at each charge that the defect held. A relaxation stops, often at its first step in the second functional, once it is predicted to gain under 4 meV more in the first or 8 meV in the second, and that gain is counted. One that runs out of steps may have up to 50 meV left. The size correction (after Kumagai and Oba) uses a static permittivity of 14.6 to 15.7 by axis, from our DFT code's perturbation theory with r²SCAN. That functional gives this crystal a direct gap of only 0.27 eV, so the permittivity is a rough one, from a coarse k-mesh that avoids the points of high symmetry.", "H₂ is taken as no richer than at 1000 K and 1 bar, and all else is at 0 K.", "Only the nearest neighbours are listed, so longer bonds may be left out."], "caution": "The crystal's structure or ground state is in some doubt; see the notes after the results.", "structure": {"cell": {"a": 4.004, "c": 13.144}, "sites": [["Ge", "4e", 0, 0, 0.0932], ["Ge", "4f", "1/3", "2/3", 0.1559]], "relaxed_in": "r²SCAN", "starting_structure": "a calculated one from the Materials Project"}, "values": {"host_band_gap_eV": 0.57, "stable_charges": [1, -1], "transition_levels": [{"charges": "+1/-1", "above_valence_band_eV": 0.2, "below_conduction_band_eV": 0.37}], "formation_energy_with_fermi_level_at_valence_band_top_eV": {"+1": 1.98, "-1": 2.37}, "formation_energy_with_fermi_level_in_mid_gap_eV": 2.08, "growth_for_these_energies": {"favours_the_defect": "most", "chemical_potentials_from_elements_at_0_K_eV": {"H": -0.71}, "in_equilibrium_with": ["H₂ gas at 1000 K and 1 bar"]}}, "ground_state": {"method": "r²SCAN", "program": "our DFT code", "energy_above_hull_meV_per_atom": 8, "magnetic_order": "none"}, "notes_on_the_results": {"notes": ["Aligned by the mean electrostatic potential, HSE06's valence-band top lies 0.11 eV below r²SCAN's, and its conduction-band bottom 0.17 eV above r²SCAN's, whose gap is 0.28 eV with the supercell's settings. Unless it is said below, a deep level stays put while those edges move, so its depth changes by that edge's shift.", "The level (+1/−1) takes more than one electron at once (negative U), and there the charge 0 lies 0.17 eV higher by a hydrogen-like estimate.", "At a charge of +1, it has 2 Ge at 1.64 Å. At a charge of −1, it has 1 Ge at 1.65 Å.", "The remaining notes are on the crystal's structure and ground state.", "Another structure of this formula, a measured one (COD 9011999) in space group Fd-3m, lies 7 meV per atom below the crystal.", "In r²SCAN, a gap as narrow as this crystal's is often half the real one, or less."]}, "run_times": {"this_property": ["Our DFT code, r²SCAN single point (8 atoms, 72 k-points): 5 s on 4 vCPUs (AMD EPYC).", "Our DFT code, HSE06 single point with band energies, 2 runs (8 atoms, 98 k-points): 35 s (bands at 1 k-point) and 49 s (bands at 3 k-points) on 16 vCPUs (AMD EPYC).", "Our DFT code, r²SCAN single point with band energies (8 atoms, 147 k-points, bands at 4 k-points): 6 s on 4 vCPUs (AMD EPYC).", "Our DFT code, r²SCAN DFPT permittivity and Born charges with their ground state (8 atoms, 72 k-points): 4.7 min on 4 vCPUs (AMD EPYC).", "Our DFT code, r²SCAN DFPT Γ-point phonons with their ground state (8 atoms, 72 k-points): 3.4 min on 16 vCPUs (AMD EPYC).", "pydefect, finite-size charge corrections, 13 runs: 2 to 4 s each on 4 vCPUs (AMD EPYC), summing to 39 s.", "Its runs, timed or not, include those on the perfect crystal, and any on an element, but not those behind its hull of competing phases."]}}